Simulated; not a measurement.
{"formula": "C6H8N2O4", "space_group": "P2_1/c", "property": "electric field gradients and quadrupole couplings", "method": {"name": "r²SCAN+rVV10", "program": "dft", "known_error": "In our tests on 74 crystals, 83 quadrupole couplings of various elements lay typically 10% from the measured ones, and within 25% four times in five, though small ones can be far off."}, "notes": ["The gradients are for atoms at rest. Vzz is the tensor's principal value of largest size. A coupling is the size of eQVzz/h, for the isotope's tabulated quadrupole moment Q (Stone, IAEA, INDC(NDS)-0833, 2021). A site's number counts its element's sites in the structure's order.", "Our tests had no ²H, and no ¹⁴N in a molecule. Where water or a CH₃, NH₃ or NH₄ group turns, a measured coupling is an average, and can be far smaller.", "The remaining notes are on the crystal's structure and ground state.", "In a crystal of molecules, the gap in r²SCAN+rVV10 was typically 35 to 45% narrower than by G₀W₀ in our tests."], "caution": "Some of these results are doubtful; see the notes after them.", "values": {"sites": {"C1": {"Vzz_1e21_V_per_m2": 3.38, "asymmetry": 0.75}, "C2": {"Vzz_1e21_V_per_m2": 3.27, "asymmetry": 0.73}, "C3": {"Vzz_1e21_V_per_m2": 4.12, "asymmetry": 0.81}, "H1": {"Vzz_1e21_V_per_m2": 2.76, "asymmetry": 0.03, "isotope": "2H", "quadrupole_coupling_size_MHz": 0.191, "highest_NQR_line_MHz": 0.144}, "H2": {"Vzz_1e21_V_per_m2": 2.81, "asymmetry": 0.04, "isotope": "2H", "quadrupole_coupling_size_MHz": 0.195, "highest_NQR_line_MHz": 0.148}, "H3": {"Vzz_1e21_V_per_m2": 1.87, "asymmetry": 0.17, "isotope": "2H", "quadrupole_coupling_size_MHz": 0.13, "highest_NQR_line_MHz": 0.103}, "H4": {"Vzz_1e21_V_per_m2": 2.45, "asymmetry": 0.06, "isotope": "2H", "quadrupole_coupling_size_MHz": 0.169, "highest_NQR_line_MHz": 0.13}, "O1": {"Vzz_1e21_V_per_m2": -14.7, "asymmetry": 0.03, "isotope": "17O", "quadrupole_coupling_size_MHz": 9.1, "highest_NQR_line_MHz": 2.73}, "O2": {"Vzz_1e21_V_per_m2": 11.5, "asymmetry": 0.07, "isotope": "17O", "quadrupole_coupling_size_MHz": 7.13, "highest_NQR_line_MHz": 2.14}, "N": {"Vzz_1e21_V_per_m2": -9.04, "asymmetry": 0.48, "Vzz_axis": "at 59° to its shortest bond (to C)", "isotope": "14N", "quadrupole_coupling_size_MHz": 4.47, "highest_NQR_line_MHz": 3.88}}}, "structure": {"cell": {"a": 3.493, "b": 7.218, "c": 14.901, "beta": 82.17}, "sites": [["C", "4e", 0.0062, 0.0495, 0.4134], ["C", "4e", 0.1179, 0.1252, 0.5565], ["C", "4e", 0.325, -0.0012, 0.813], ["H", "4e", 0.0111, 0.091, 0.3435], ["H", "4e", 0.216, 0.2739, 0.102], ["H", "4e", 0.2763, 0.1274, 0.9276], ["H", "4e", 0.4254, 0.6331, 0.281], ["O", "4e", 0.1819, 0.1214, 0.7722], ["O", "4e", 0.3766, 0.0041, 0.8986], ["N", "4e", 0.1239, 0.1738, 0.47]], "relaxed_in": "r²SCAN+rVV10", "starting_structure": "a measured one from the Crystallography Open Database"}, "ground_state": {"method": "r²SCAN+rVV10", "program": "dft", "energy_above_hull_meV_per_atom": 242, "magnetic_order": "none"}, "notes_on_the_results": {"notes": ["By Löwdin's projections, N's p orbital along the axis of Vzz holds 1.55 electrons, and the two across it 1.15 each on average. These counts move charge from anions to cations, so they compare only between sites with like neighbours, and to about 0.03 electron. In our tests such counts followed large changes of a gradient, but not always those of about 10%.", "Where the asymmetry is near 1, Vzz's sign and axis say little.", "The remaining notes are on the crystal's structure and ground state.", "The crystal's relaxation moved far from the starting structure.", "Its volume ends 11% smaller and its cell's c ends 8% shorter than in the measured structure from which it began. The calculation leaves out thermal and zero-point expansion.", "Learned potentials relaxed some other structures of this formula and put them higher, and DFT didn't calculate them, so one may still be lower."]}, "run_times": {"this_property": ["r²SCAN+rVV10 single point with electric field gradients (40 atoms, 108 k-points): 14 s on 16 vCPUs (AMD EPYC).", "r²SCAN+rVV10 single point (40 atoms, 108 k-points): 18 s on 16 vCPUs (AMD EPYC).", "Together these used 8.5 vCPU-minutes."]}}